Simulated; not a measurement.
{"formula": "NbW3Te6Se2", "space_group": "Pmm2", "property": "orbital make-up of the electronic states", "method": {"name": "r²SCAN+rVV10, with Löwdin's projections of the states", "program": "our DFT code", "known_error": "In our tests on 61 crystals, our DFT code and VASP agreed within 0.05 eV on a centre and 1 point on a share nine times in ten, but another choice of orbitals often changes a share by 10 to 60% of itself, and typically moves a centre by 0.1 eV, or by 0.3 for an early metal's d and 0.7 for a metal's p."}, "notes": ["Our DFT code projects the states on free atoms' orbitals, made orthogonal by Löwdin's method, and our own script averages over energy, so counts and shares are approximate.", "A shell's centre is the mean energy of the middle 80% of its filled states, over all its element's atoms, and its marks are the means around their 10% and 90% points. Its count includes its share of the bonds, so a formally empty shell has one too.", "Energies are from the Fermi level, and states are counted down to −17 eV. A shell may have gaps between its marks, so its centre is a mean and needn't be a level. Weight in a distant band can pull a mark far out, and the centre too.", "Densities of states are of both spins, and are converged to about 5%, except beside narrow peaks and in dips. Those at the Fermi level are averaged over about 0.1 eV, so beside a steep edge they take in its tail.", "The rest of the states lies in shells that aren't named, such as most elements' outer s, or in no orbital, as between the atoms. Most metals' empty p shells aren't projected on, so their neighbours' counts and shares take in part of that weight.", "These states are calculated without spin–orbit coupling, which would split Se 4p, Te 5p and W 5d."], "values": {"filled_shells": {"Nb 4d": {"electrons_per_atom": 4.3, "centre_eV": -2.24, "lower_mark_eV": null, "upper_mark_eV": -0.3}, "W 5d": {"electrons_per_atom": 5.1, "centre_eV": -2.42, "lower_mark_eV": -6.6, "upper_mark_eV": -0.4}, "Te 5s": {"electrons_per_atom": 1.8, "centre_eV": -11.17, "lower_mark_eV": -12.4, "upper_mark_eV": -6.5}, "Te 5p": {"electrons_per_atom": 4.1, "centre_eV": -2.96, "lower_mark_eV": -5.4, "upper_mark_eV": -0.8}, "Se 4p": {"electrons_per_atom": 4.3, "centre_eV": -3.4, "lower_mark_eV": -5.4, "upper_mark_eV": -1.2}}, "states_at_the_fermi_level_per_eV_per_atom": 0.3, "mean_states_per_eV_per_atom_in_ranges_from_the_fermi_level": {"−1.5 to 0 eV": 0.8, "−0.3 to 0 eV": 0.56, "0 to 0.3 eV": 0.22, "0 to 1.5 eV": 0.086}, "shares_at_the_fermi_level_percent": {"W 5d": 45, "Nb 4d": 20, "Te 5p": 19, "Se 4p": 10, "Te 5s": 1, "the rest": 4}, "states_at_the_fermi_level_per_eV_per_atom_of_its_element": {"Nb 4d": 0.73, "W 5d": 0.54, "Te 5s": 0.009, "Te 5p": 0.11, "Se 4p": 0.17}}, "structure": {"cell": {"a": 3.52, "b": 13.845, "c": 6.104}, "sites": [["Nb", "1a", 0, 0, 0], ["W", "1b", 0, 0.5, 0.3052], ["W", "1c", 0.5, 0, 0.46], ["W", "1d", 0.5, 0.5, 0.8036], ["Te", "2g", 0, 0.3698, 0.9716], ["Te", "2h", 0.5, 0.1291, 0.8044], ["Te", "2h", 0.5, 0.3693, 0.4707], ["Se", "2g", 0, 0.12, 0.3199]], "relaxed_in": "r²SCAN+rVV10", "starting_structure": "a calculated one, made by putting other elements into a structure from the Materials Project or the Crystallography Open Database and relaxing it with the learned potential PET-OMat"}, "ground_state": {"method": "r²SCAN+rVV10", "program": "our DFT code", "energy_above_hull_meV_per_atom": 44, "magnetic_order": "none"}, "notes_on_the_results": {"notes": ["Part of Nb 4d lies far down, among the s bands, which pull its lower mark down to −7.1 eV, so that isn't given as a value.", "Within 1.5 eV of the Fermi level the density of states, per eV and atom and averaged over about 0.1 eV, is highest (1.11) at −0.60 eV. Unaveraged, it is under 0.002, as in a gap or a very light band, from about +0.48 to +1.23 eV.", "The remaining notes are on the crystal's structure and ground state.", "The ground state's Fermi level lies about 0.5 eV below a gap of about 0.8 eV, with 1 hole between them for every 12 atoms."]}, "run_times": {"this_property": ["Our DFT code, r²SCAN+rVV10 single point with density of states (12 atoms, 180 k-points, 1,045-point k-mesh for the density of states): 76 s on 16 vCPUs (AMD EPYC)."]}}